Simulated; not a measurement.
{"formula": "Be2PtBr8", "space_group": "C2/m", "property": "relaxed structure and formation energy", "method": {"name": "r²SCAN+rVV10", "program": "dft", "known_error": "On crystals of molecules or chains in our tests, it missed measured formation enthalpies by 0.07 eV per atom and volumes by 3% on average. Its competing phases and elements may have used any of our builds. Put on one zero, their energies agreed within 0.13 meV per atom in nine of ten, but about one magnetic run in fifty ended in another state."}, "notes": ["The values with spin–orbit coupling rest on a further run, with no atom moved. All the others leave it out.", "The hull is built from a list of measured and predicted phases of these elements, in the same method. Most of those were relaxed by a learned potential and then loosely by DFT, which in a few left the potential's cell as it was.", "In our tests the cohesive energies of 22 transition metals missed by 0.4 eV per atom on average, and a compound carries its elements' errors in proportion.", "A label such as Br1 counts that element's sites, in the structure's order.", "The formation energy is relative to hcp Be, fcc Pt and solid Br₂.", "Our list of phases has no other structure of this formula, so none was compared.", "In our tests on compounds of Rh, Ir, Pd, Pt or Au with oxygen or a halogen, the gap in r²SCAN+rVV10 was typically 30 to 50% narrower than HSE06's, which may itself be too wide."], "structure": {"cell": {"a": 12.859, "b": 7.597, "c": 6.003, "beta": 89.34}, "sites": [["Be", "4i", 0.1678, 0, 0.4056], ["Pt", "2a", 0, 0, 0], ["Br", "4i", 0.1654, 0, 0.7748], ["Br", "4i", 0.328, 0, 0.3462], ["Br", "8j", 0.0815, 0.222, 0.2481]], "relaxed_in": "r²SCAN+rVV10", "before_relaxation": {"source": "a calculated one from the Alexandria database", "space_group": "C2/m", "cell": {"a": 13.518, "b": 8.486, "c": 6.139, "beta": 92.94}, "sites": [["Be", "4i", 0.1621, 0, 0.424], ["Pt", "2a", 0, 0, 0], ["Br", "4i", 0.1571, 0, 0.7869], ["Br", "4i", 0.3168, 0, 0.4063], ["Br", "8j", 0.0822, 0.199, 0.2536]]}}, "values": {"formation_energy_eV_per_atom": -0.741, "energy_above_hull_meV_per_atom": 24, "cohesive_energy_eV_per_atom": 3.08, "band_gap_eV": 1.59, "gap_is_direct": false, "least_direct_gap_eV": 1.64, "density_g_per_cm3": 4.83, "volume_Å3_per_atom": 26.65, "magnetic_order": "none", "formation_energy_with_spin_orbit_eV_per_atom": -0.736, "band_gap_with_spin_orbit_eV": 1.56, "least_direct_gap_with_spin_orbit_eV": 1.63, "dimensions_of_bonding": 1, "is_polar": false, "nearest_neighbours_Å": {"Be–Br": 2.09, "Pt–Br": 2.49}, "neighbours": {"Be": "4 Br (1 at 2.09, 1 at 2.22 and 2 at 2.23 Å) [BeBr₄ tetrahedron, angles 98 to 115°]", "Pt": "6 Br (4 at 2.49 and 2 at 2.51 Å) [PtBr₆ octahedron, angles 85 to 95°]", "Br1": "1 Be at 2.22 Å and 1 Pt at 2.51 Å", "Br2": "1 Be at 2.09 Å", "Br3": "1 Be at 2.23 Å and 1 Pt at 2.49 Å"}, "shortest_distances_of_other_pairs_Å": {"Be–Pt": 3.27}, "lowest_mixture_of_other_formulas": [{"formula": "BeBr2", "space_group": "Ibam", "share_of_atoms": 0.545, "formation_energy_eV_per_atom": -1.137, "structure_is_from": "the Materials Project"}, {"formula": "PtBr4", "space_group": "Pbca", "share_of_atoms": 0.455, "formation_energy_eV_per_atom": -0.318, "structure_is_by_analogy": true}], "energy_above_that_mixture_meV_per_atom": 24}, "notes_on_the_results": {"notes": ["DFT reaches this structure both by itself and after a learned potential has taken the relaxation's first steps. No distortion of lower symmetry was looked for, except any that an order of spins or orbitals brings, so the crystal may be unstable against one.", "Through its 4 Br, Be shares an edge with 1 Pt, and a corner with 1 Pt. Through its 6 Br, Pt shares edges with 2 Be, and corners with 2 Be.", "The strongest bonds, judged by their lengths, form chains, and the shortest contact between those is Br–Br at 3.44 Å.", "No moments survive from a start with parallel spins.", "The band gap is indirect, from a point near k = (0.33, 0, 0.13) to a point near k = (0.61, 0, 0.39). The least direct gap lies at a point near k = (0.56, 0, 0.19). Here k is in the reciprocal axes of the conventional cell."]}, "run_times": {"relaxation_and_ground_state": ["The learned potential PET-MAD, first guess at the structure, which DFT may not use (11 atoms): 19 s on 4 vCPUs (Intel Xeon).", "r²SCAN+rVV10 single point, 3 runs (11 atoms): from 5 s (24 k-points) to 13 s (30 k-points, spin-polarised) on 4 vCPUs (Intel Xeon), summing to 30 s.", "r²SCAN+rVV10 relaxation, 3 runs (11 atoms): from 7 s (30 k-points, 9 steps) to 7 s (120 k-points, 2 steps) on 16 vCPUs (Intel Xeon), summing to 21 s.", "r²SCAN+rVV10 relaxation (11 atoms, 24 k-points, 5 steps): 9 s on 4 vCPUs (Intel Xeon).", "r²SCAN+rVV10 single point with band energies (11 atoms, 30 k-points, bands at 79 k-points): 8 s on 16 vCPUs (Intel Xeon).", "r²SCAN+rVV10 single point with band energies, 2 runs (11 atoms, 30 k-points): 8 s (bands at 15 k-points) and 10 s (bands at 30 k-points) on 4 vCPUs (Intel Xeon).", "r²SCAN+rVV10+SOC single point with band energies (11 atoms, 24 k-points, bands at 13 k-points): 7 s on 16 vCPUs (Intel Xeon).", "Together these used 15 vCPU-minutes."]}}